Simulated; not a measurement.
{"formula": "V2Se3", "space_group": "P-1", "property": "orbital make-up of the electronic states", "method": {"name": "r²SCAN, with Löwdin's projections of the states", "program": "our DFT code", "known_error": "In our tests on 61 crystals, our DFT code and VASP agreed within 0.05 eV on a centre and 1 point on a share nine times in ten, but another choice of orbitals often changes a share by 10 to 60% of itself, and typically moves a centre by 0.1 eV, or by 0.3 for an early metal's d and 0.7 for a metal's p."}, "notes": ["Our DFT code projects the states on free atoms' orbitals, made orthogonal by Löwdin's method, and our own script averages over energy, so counts and shares are approximate.", "A shell's centre is the mean energy of the middle 80% of its filled states, over all its element's atoms, and its marks are the means around their 10% and 90% points. Its count includes its share of the bonds, so a formally empty shell has one too.", "Energies are from the Fermi level, and states are counted down to −17 eV. A shell may have gaps between its marks, so its centre is a mean and needn't be a level. Weight in a distant band can pull a mark far out, and the centre too.", "Densities of states are of both spins, and are converged to about 5%, except beside narrow peaks and in dips. Those at the Fermi level are averaged over about 0.1 eV, so beside a steep edge they take in its tail.", "The rest of the states lies in shells that aren't named, such as most elements' outer s, or in no orbital, as between the atoms. Most metals' empty p shells aren't projected on, so their neighbours' counts and shares take in part of that weight.", "These states are calculated without spin–orbit coupling, which would split Se 4p.", "The remaining notes are on the crystal's structure and ground state.", "Without a U, r²SCAN can turn an insulating sulfide or selenide with moments into a metal, as r²SCAN did GaV₄S₈ in our tests, though most such metals had no gap in HSE06 either.", "r²SCAN can give a metal moments that are too large, or that the real one lacks, and can choose the wrong order.", "r²SCAN's large moments on V made several metals' volumes over 5% too large in our tests."], "structure": {"cell": {"a": 6.283, "b": 6.447, "c": 6.931, "alpha": 63.54, "beta": 62.33, "gamma": 58.34}, "sites": [["V", "1a", 0, 0, 0], ["V", "1h", 0.5, 0.5, 0.5], ["V", "2i", 0.1407, 0.2038, 0.4803], ["Se", "2i", 0.086, 0.4035, 0.7623], ["Se", "2i", 0.2465, 0.9119, 0.2572], ["Se", "2i", 0.4112, 0.7722, 0.7275]], "relaxed_in": "r²SCAN", "starting_structure": "a calculated one from the Alexandria database"}, "values": {"filled_shells": {"V 3d": {"electrons_per_atom": 3.7, "centre_eV": -1.93, "lower_mark_eV": -4.9, "upper_mark_eV": -0.4}, "Se 4p": {"electrons_per_atom": 4.6, "centre_eV": -3.34, "lower_mark_eV": -5.2, "upper_mark_eV": -1.5}}, "states_at_the_fermi_level_per_eV_per_atom": 0.25, "mean_states_per_eV_per_atom_in_ranges_from_the_fermi_level": {"−1.5 to 0 eV": 0.67, "−0.3 to 0 eV": 0.41, "0 to 0.3 eV": 0.31, "0 to 1.5 eV": 0.46}, "shares_at_the_fermi_level_percent": {"V 3d": 72, "Se 4p": 25, "the rest": 3}, "states_at_the_fermi_level_per_eV_per_atom_of_its_element": {"V 3d": 0.45, "Se 4p": 0.1}}, "ground_state": {"method": "r²SCAN", "program": "our DFT code", "energy_above_hull_meV_per_atom": 22, "magnetic_order": "ferromagnetic"}, "notes_on_the_results": {"notes": ["Within 1.5 eV of the Fermi level the density of states, per eV and atom and averaged over about 0.1 eV, is highest (0.88) at −0.80 eV. Within 1.5 eV of the Fermi level it is lowest (0.25) at the Fermi level.", "The remaining notes are on the crystal's structure and ground state.", "Another structure of this formula, one built by analogy in space group P-1 too but with its atoms arranged differently, lies 18 meV per atom below the crystal."]}, "run_times": {"this_property": ["Our DFT code, r²SCAN single point with density of states (10 atoms, 294 k-points, 1,859-point k-mesh for the density of states, spin-polarised): 2.6 min on 16 vCPUs (AMD EPYC)."]}}